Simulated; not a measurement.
{"fragment": "Mo(N(CH3)2)4", "formula": "MoC8H24N4", "covered_by": "NH*, 18 in the cell, or 10.8 a nm²", "face": "Mo(321)", "about": "Part of a network of reactions for the thermal atomic layer deposition of Mo on itself. The slab was cut from the crystal at rev-vdW-DF2's lattice (a = 3.149 Å), and is 8.2 Å thick, with its lowest 45% of atoms held. It has narrow (110) terraces, between close-packed steps. In rev-vdW-DF2's tests of this slab with Cl, CO and an adatom, a finer k-mesh than the energies' moved an energy of adsorption by up to 0.02 eV (0.9%), a wider cell (where the site was the same) by 0.010 eV (0.5%), and more held layers by 0.007 eV (0.4%), where the percentages are of those energies' mean size.", "method": "Plane-wave PAW DFT in our DFT code. rev-vdW-DF2 made the structures and vibrations, from starts that learned potentials proposed, and r²SCAN+rVV10, optB88-vdW and RPBE are single points on those structures. optB88-vdW is close kin to rev-vdW-DF2, so their agreement shows little. RPBE has no dispersion, so it binds large fragments too weakly, to the slab and to each other. A star marks what is adsorbed. Energies are electronic, with no zero-point energy unless they say so. PET-MAD ran with D3 dispersion. The slab is Mo99, with its lowest 45 atoms held, in a cell of 1.67 nm² by 30 Å, with a dipole correction. Its k-mesh is 2×2 shifted for structures and 2×2 shifted for energies, which are extrapolated from a Gaussian smearing of 0.2 eV. Each energy had a search for lower electronic states. rev-vdW-DF2's also tested for a magnet, and the other methods have spin only where it found one. In a bond or a structure the slab's atoms are marked (s) and the layer's (l), and z is from the slab's highest atom under the layer alone. Atoms count as bonded within 1.22 times the sum of their covalent radii plus 0.1 Å, and hollows of different stacking aren't told apart. Wavenumbers are with the slab held still, so by the reduced mass the stretch of a bond to one of its atoms is too low, by up to about half where that atom is much the lighter. The layer is held still too, so the stretch of a heavy atom's bond to one of its light atoms can be several times too low. The layer's copies are spectators, and whatever the equation names is added to them. Every structure has that same count, which stay whole on the slab but are arranged anew, and its energy is taken against the layer alone, as its own search arranged it, which needn't be the lowest way. What is added can squeeze the spectators into the rest of a small cell, which can cost more than on a wide face at this coverage. Only a metal atom that is added, bare or in a complex, may bond to spectators, and not if one of its ligands is their like. Any other bond to one counts as another species, and so as another step. Whether such a layer would form, or last at a process's temperature, isn't tested here.", "the_layer_alone_in_rev-vdW-DF2": {"copies_by_their_bonds": {"N to 3 Mo": 18}}, "known_errors": ["Against 9 binding energies of H, O and small molecules on Ru, Rh and Ir, derived from measurements, the mean absolute error was 0.33 eV (29% of the mean size) in rev-vdW-DF2, 0.49 (43%) in r²SCAN+rVV10, 0.33 (29%) in optB88-vdW and 0.29 (25%) in RPBE. In rev-vdW-DF2, all of them were too strong. RPBE's error is mostly that of NH₃ and two alkanes, which it binds too weakly or not at all. In rev-vdW-DF2, 7 differences between them of over 0.2 eV (0.61 on average) were 25% off, and 100% had the right sign. So rev-vdW-DF2 missed our pass mark (0.2 eV and 25%, with differences under 50% off and 85% right in sign). Trends between faces are barely tested. No measured case had a halogen, a precursor or a large ligand, or was on Mo or a compound.", "In all 26 whole reactions that were checked against tabulated enthalpies (of metal halides, carbonyls and RuO₄), all four methods put the way from the gaseous precursor to the film too far uphill, by a mean 1.6 to 1.9 eV a molecule (47% to 57% of the mean size). Their spread doesn't show this error, and how it's shared among the steps is unknown.", "That check is of clean faces. Among spectators only two values were checked, water's binding among O on Ru and CO's barrier to burning among O on Rh (with 0.44 of a layer, against the measured 0.5), and the mean absolute error was 0.18 eV (20% of the mean size) in rev-vdW-DF2, 0.33 (37%) in r²SCAN+rVV10, 0.18 (21%) in optB88-vdW and 0.27 (30%) in RPBE. These are too few for a pass.", "A lower arrangement may exist. A fragment that is no step's reactant has seldom had such a start.", "Of 161 random states and tops on covered faces, a search twice as long from another seed found one lower by over 0.1 eV for 29 (18%), by 1.12 eV at most, and only a higher one for 25. It found one for 1 of the 2 that had none.", "In 14 random cases with no spin in the narrower cells, VASP's r²SCAN+rVV10 gave the saddles' heights over their two ends within 0.008 eV of this program's on average (1.0% of their mean size), and 0.04 eV at worst."], "search": "The learned potential PET-MAD relaxed 56 starts, and then 48 changes to the lowest. The starts brought the free molecule down onto the layer or into a hole in it, or took its poses from the clean face, so a lower form may lie behind a barrier. One more had DFT's state on the clean face, held while the spectators settled. Some were set aside, as two spectators came within bonding distance (17 starts); it broke up (1 start). Another learned potential relaxed the lowest again. DFT relaxed 5 of the proposed structures.", "reaction": "Mo(N(CH3)2)4(g) → Mo(N(CH3)2)4*", "its_energy_eV": {"covered": {"rev-vdW-DF2": -0.67, "r²SCAN+rVV10": -0.84, "optB88-vdW": -0.89, "RPBE": 0.37, "range": "1.26 eV, 182% of their mean size (0.22 eV without RPBE)", "signs": "differ, but only by RPBE's"}, "clean": {"rev-vdW-DF2": -4.31, "r²SCAN+rVV10": -4.8, "optB88-vdW": -4.26, "RPBE": -0.95}}, "rise_from_the_clean_face_eV": {"rev-vdW-DF2": 3.65, "r²SCAN+rVV10": 3.96, "optB88-vdW": 3.37, "RPBE": 1.32, "range": "2.64 eV, 86% of their mean size (0.59 eV without RPBE)", "signs": "agree"}, "in_rev-vdW-DF2": {"bonded": "no bond to the slab", "bonded_on_the_clean_face": "Mo to 4 Mo; N to 1 Mo (×3); C to 1 Mo (×2)", "bonds_to_the_slab_Å": "none, and the nearest contact is 2.62 Å", "own_bonds_Å": {"Mo1–N6": 1.94, "C2–N6": 1.46, "N6–C7": 1.46, "Mo1–N15": 1.95, "C11–N15": 1.46, "N15–C16": 1.46, "Mo1–N24": 1.95, "C20–N24": 1.46, "N24–C25": 1.46, "Mo1–N33": 1.94, "C29–N33": 1.46, "N33–C34": 1.46}, "bader_charge_e": 0.01, "bader_charges_e": {"Mo1": 1.8, "C2": 0.32, "N6": -1.06, "C7": 0.33, "C11": 0.33, "N15": -1.05, "C16": 0.33, "C20": 0.32, "N24": -1.05, "C25": 0.33, "C29": 0.32, "N33": -1.05, "C34": 0.32}, "work_function_eV": {"the_layer_alone": 2.89, "with_it": 2.6}, "wavenumbers_cm-1": "22 27 35 37 43 49 60 77 82 86 88 95 100 103 118 158 159 201 206 215 217 218 224 227 253 256 270 272 280 284 333 341 342 357 359 539 558 559 570 913 913 924 930 1014 1015 1016 1017 1049 1054 1056 1059 1091 1095 1105 1108 1124 1136 1136 1149 1214 1214 1218 1222 1367 1370 1375 1378 1390 1396 1400 1402 1406 1413 1417 1420 1422 1427 1429 1430 1433 1434 1438 1439 1444 1447 1452 1454 2775 2829 2833 2851 2857 2859 2862 2864 2869 2871 2875 2889 2894 2898 2900 2901 2962 2977 2987 2991 2999 3001 3003 3004", "to_the_nearest_spectators_Å": ["H35–H(l) 2.17", "H35–H(l) 2.21", "H35–H(l) 2.42"], "structure_Å": "Mo1 0.00 0.00 5.39; C2 2.27 -1.02 3.73; H3 1.46 -0.99 2.99; H4 2.74 -2.03 3.68; H5 3.04 -0.28 3.41; N6 1.76 -0.75 5.06; C7 2.83 -0.73 6.05; H8 2.43 -0.49 7.05; H9 3.33 -1.72 6.12; H10 3.62 0.02 5.80; C11 -1.59 0.34 7.91; H12 -2.54 -0.22 7.98; H13 -1.78 1.29 7.41; H14 -1.27 0.55 8.95; N15 -0.56 -0.42 7.20; C16 -0.33 -1.72 7.82; H17 0.41 -2.28 7.24; H18 -1.26 -2.32 7.88; H19 0.05 -1.60 8.85; C20 0.08 2.54 3.81; H21 -0.25 1.80 3.06; H22 -0.62 3.40 3.78; H23 1.08 2.90 3.52; N24 0.09 1.93 5.14; C25 0.58 2.86 6.15; H26 -0.08 3.74 6.22; H27 1.60 3.23 5.91; H28 0.62 2.37 7.13; C29 -1.29 -2.14 3.73; H30 -0.35 -2.63 4.03; H31 -1.37 -2.23 2.62; H32 -2.14 -2.70 4.16; N33 -1.29 -0.74 4.14; C34 -2.55 -0.09 3.81; H35 -2.70 -0.06 2.71; H36 -3.42 -0.62 4.24; H37 -2.55 0.95 4.18; H(l) -3.61 -1.20 1.11; H(l) -1.19 0.19 1.11; H(l) -4.56 1.01 1.58"}, "notes": ["Mo(N(CH3)2)4* is bound differently on the clean face (Mo to 4 Mo; N to 1 Mo (×3); C to 1 Mo (×2)), so the two faces' values are of unlike states."], "doubts": ["Some of these results are doubtful; see the notes after them."], "notes_on_the_results": {"doubts": ["In rev-vdW-DF2 1 of 4 starts of Mo(N(CH3)2)4* on the clean face didn't stay as they were. The lowest of those became Mo(N(CH3)2)2* + 2 N(CH3)2*, 1.67 eV below the given state, which may be short-lived."]}, "run_times": ["a search for a fragment's layers with the learned potential PET-MAD (171 atoms): 4,834 s on 16 vCPUs (Intel Xeon).", "anneals by molecular dynamics, and relaxations with a learned potential, and not DFT (135 atoms): 93 s on one shared H100.", "relaxations with a learned potential, and not DFT, 2 runs (135 to 172 atoms): 2 s each on one shared H100.", "rev-vdW-DF2 relaxation of a slab in our DFT code, 9 runs (135 to 172 atoms): 174 to 2,819 s each on 16 vCPUs (AMD EPYC, Intel Xeon).", "rev-vdW-DF2 single point on a slab in our DFT code, with a search for lower electronic states, 4 runs (135 to 172 atoms): 61 to 3,137 s each on 16 vCPUs (AMD EPYC, Intel Xeon).", "a search for a fragment's poses with the learned potential PET-MAD (136 atoms): 3,778 s on 16 vCPUs (Intel Xeon).", "a search for a fragment's poses among spectators with the learned potential PET-MAD (172 atoms): 961 s on 16 vCPUs (Intel Xeon).", "a search for spectators' places around a held fragment with the learned potential PET-MAD (172 atoms): 353 s on 16 vCPUs (AMD EPYC).", "r²SCAN+rVV10 single point on a slab in our DFT code, with a search for lower electronic states, 2 runs (135 to 172 atoms): 407 to 712 s each on 16 vCPUs (Intel Xeon).", "optB88-vdW single point on a slab in our DFT code, with a search for lower electronic states, 2 runs (135 to 172 atoms): 78 to 109 s each on 16 vCPUs (AMD EPYC).", "RPBE single point on a slab in our DFT code, with a search for lower electronic states, 2 runs (135 to 172 atoms): 78 to 80 s each on 16 vCPUs (AMD EPYC, Intel Xeon).", "rev-vdW-DF2 force constants of an adsorbate by finite differences in our DFT code, 7 runs (172 atoms): 2,097 to 3,717 s each on 16 vCPUs (AMD EPYC, Intel Xeon)."]}